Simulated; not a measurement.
{"formula": "Ba3Y2O6", "space_group": "I4/mmm", "property": "point defect", "of": {"defect": "La on Ba's site", "site": ["Ba", "2a", 0, 0, 0]}, "method": {"name": "HSE06 supercell at one k-point, with the atoms held where r²SCAN left them after a search in PBEsol, and corrected for its size", "program": "VASP 6.6.1, with our DFT code for the band gap and the permittivities, and pydefect 0.10.1 for the correction"}, "notes": ["Charges from +1 to −1 were calculated, in a supercell of 55 atoms whose images lie 9.8 Å apart. There, at one mean-value k-point, away from Γ, VASP relaxed eleven defect structures with PBEsol, and then, with r²SCAN, the best at each charge that the defect held. A relaxation stops, often at its first step in the second functional, once it is predicted to gain under 4 meV more in the first or 8 meV in the second, and that gain is counted. One that runs out of steps may have up to 50 meV left. The size correction (after Kumagai and Oba) uses a static permittivity of 21 to 59 by axis. Of two sites it is on the one that is lowest at a charge of +1, by 0.34 eV in PBEsol. Its other charges were started only there, and on another site its levels may differ.", "Only the nearest neighbours are listed, so longer bonds may be left out.", "The remaining notes are on the crystal's structure and ground state.", "The gap in r²SCAN is typically 20 to 30% too narrow, by our tests."], "caution": "Some of these results are doubtful; see the notes after them.", "values": {"host_band_gap_eV": 3.99, "stable_charges": [1, 0], "further_charges_may_be_stable": true, "transition_levels": [{"charges": "+1/0", "above_valence_band_eV": 3.94, "below_conduction_band_eV": 0.04}]}, "structure": {"cell": {"a": 4.374, "c": 21.475}, "sites": [["Ba", "2a", 0, 0, 0], ["Ba", "4e", 0, 0, 0.1828], ["Y", "4e", 0, 0, 0.3987], ["O", "4e", 0, 0, 0.3001], ["O", "8g", 0, 0.5, 0.0826]], "relaxed_in": "r²SCAN", "starting_structure": "a calculated one from the Materials Project"}, "ground_state": {"method": "r²SCAN", "program": "our DFT code", "energy_above_hull_meV_per_atom": 48, "magnetic_order": "none"}, "notes_on_the_results": {"notes": ["VASP then ran HSE06 on two of the defect's structures and on the perfect cell, with the atoms held. Those are the states that were stable in r²SCAN or might become so, with any other spin that lay lowest in PBEsol but that neither of the two could hold, and the hybrid hasn't tested any other charge. The valence-band top is the perfect cell's highest level, moved by r²SCAN's step from its k-point to the true top, and the gap of 4.0 eV is HSE06's by our DFT code.", "As the Fermi level rises through the gap, the defect's charge goes from +1 to 0. (+1/0) lies 3.94 eV above the valence-band top and 0.04 eV below the conduction-band bottom. No negative state was found to be stable in the gap (but no starting structure put a second electron into the first one's distortion).", "Counting from the valence-band top, the study from r²SCAN's energies, in the same gap, has (+1/0) at 3.95 eV. That study's energy at a charge of 0 isn't plain r²SCAN's, whose self-interaction tends to spread a carrier. The trapped electron's energy is taken from its orbital, as calculated in the same structure without that carrier. Not all of that study's levels are settled.", "At a charge of +1, it has 8 O at 2.51 to 2.82 Å, where Ba had 8 O at 2.82 Å. At a charge of 0, with one unpaired electron and 56% of the atoms' spin on two Y, it has 8 O at 2.53 to 2.80 Å, where Ba had 8 O at 2.82 Å.", "At a charge of 0, HSE06 leaves a force of 1.3 eV/Å, net of any in the perfect cell, on an atom, so that state might gain up to some tenths of an eV by relaxing.", "Where La has a partly filled d or f shell, its levels are less sure, since its structures and spins come from semilocal functionals, and a hybrid too can misplace such a shell. At a charge of −1 the extra electrons spread widely from each of the search's usual starting structures that settled in PBEsol, whose conduction band lies too low. So three distorted starting structures were relaxed again at a k-point where that band lies 0.34 eV higher. None gave a settled structure with those electrons localised in the gap. A DX centre isn't ruled out.", "HSE06 often makes so wide a gap too narrow, by a few tenths of an eV or, in the widest, by over 2 eV, so levels may lie further from one edge or both than is given, and one just inside the true gap may be missed.", "The remaining notes are on the crystal's structure and ground state.", "Learned potentials relaxed some other structures of this formula and put them higher, and DFT didn't calculate them, so one may still be lower."], "on_the_method": {"known_error": "Twenty donors' levels were 0.13 eV from measured ones on average, but the eight deeper than 0.1 eV were 0.3 off and the worst 1.2."}}, "run_times": {"this_property": ["Our DFT code, r²SCAN single point (11 atoms, 64 k-points): 3 s on 4 vCPUs (AMD EPYC 9R45).", "Our DFT code, HSE06 single point (11 atoms, 64 k-points): 11 min on 16 vCPUs (AMD EPYC).", "Our DFT code, r²SCAN single point with band energies (11 atoms, 147 k-points, bands at 4 k-points): 9 s on 4 vCPUs (AMD EPYC).", "Our DFT code, r²SCAN DFPT Γ-point phonons, permittivity and Born charges with their ground state (11 atoms, 72 k-points, further k-points of its own for the field's response): 20 s on 16 vCPUs (AMD EPYC).", "pydefect, finite-size charge corrections, 14 runs: 2 to 4 s each on 4 vCPUs (AMD EPYC), summing to 34 s.", "Its runs, timed or not, include those on the perfect crystal, and the semilocal search for the defect's structures."]}}